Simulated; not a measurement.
{"material": "amorphous SiO₂/largely crystalline HfO₂ with an oxide layer of 50% Al and 50% Dy, at 3.6×10¹⁴ cations/cm²", "family": "thinner and thicker dipole layers between amorphous silica and largely crystalline hafnia", "design": {"dopant": "Al", "codopant": "Dy", "share": 50, "cations": 4}, "added_cations_1e14_per_cm2": {"Al": 1.81, "Dy": 1.81}, "method": "Learned potentials made this structure. NEP89 quenched the two films, and PET-MAD relaxed them, and then, with every mass set to 25 u, melted the middle of the stack at 5000 K, held it at 3200 K for 4.5 ps, cooled it to 1400 K in 9 ps and then to 100 K, and relaxed it. r²SCAN in our DFT code at 500 eV (PAW, Γ point, dipole correction) then relaxed it for up to 12 steps, towards 0.12 eV/Å. Atoms tagged 0 stayed where the potentials put them, and those tagged 2 moved as one body. The undoped stacks' and crystalline oxides' values were calculated beforehand in our DFT code, with the same PAW files. A threshold shift is the vacuum step of a blank, which is the same stack with a layer of HfO₂, less this stack's. The learned potential is poor for open 4f shells, so it melted Y in place of Dy, and only the DFT relaxation tells the two apart. There Dy is trivalent, with its 4f electrons held in the core, so their levels are left out of the gap. The blank's layer has as many cations as this one. What HSE06 adds to the blank is taken from a blank with eight. No cell was tested for whether bonds still join the silica to the hafnia.", "check_against_measurements": "At this dose the method failed its check. With La, Al and Y, mean shifts from the blank were 0.165 V off, where predicting no shift gives 0.166, though the three came out in the measured order. From the stack with no layer, which wasn't the check's zero, they were 0.05 V off. The measured values were interpolated or scaled from other doses, and the other elements and quantities are unchecked at this one. Measured with Al alone, in other stacks: +40 mV for each 10¹⁴/cm² (Suarez-Segovia et al., IEEE Electron Device Letters), and +0.12 V for 0.56 nm of its oxide (Zheng et al., IEEE Transactions on Electron Devices, 2022). Measured with Dy alone, in other stacks: about −0.25 V from a 1 nm cap, of which an unknown share reached the interface (Van Elshocht et al., Journal of Vacuum Science and Technology B 27, 209, 2009).", "limits": "There is no silicon channel, gate metal or fixed charge, and the layer was put at the interface by hand. The potentials have no explicit long-range electrostatics. PET-MAD's energies favour large dipoles more than r²SCAN's do, so it probably exaggerates differences between layers. The slab's free faces can set its gap. The melt's height is fixed by an assumed volume for each oxide, which the added thickness mostly repeats.", "note": "This is one small glass. Its step scatters from glass to glass by 0.6 to 1.2 V, depending on the layer, so only the mean of many is a prediction. A state's shares are as our DFT code divides it among the atoms, and another division would give other shares.", "caution": "Some of these results are doubtful; see the notes after them.", "zero_of_the_shifts": "The blank only adds HfO₂ to HfO₂, which should shift nothing, yet its vacuum step lies 0.21 ± 0.05 V from that of the stack with no layer, for an unknown cause. So the zero of these shifts is unsure by about that much, and those from the blank were mostly more negative than the measured ones. This layer's mean shift is negative from the blank and positive from the stack with no layer, so the calculation doesn't show which way it moves a threshold.", "threshold_shift_of_all_cells_V": {"mean": -0.112, "standard_error": 0.088, "cells": 124, "mean_from_the_stack_with_no_layer": 0.103}, "r2SCAN": {"vacuum_step_hafnia_less_silica_eV": -1.091, "slab_gap_eV": 3.93, "highest_filled_state_shares": {"O": 0.95, "Si": 0.0, "Hf": 0.04, "Dy": 0.0, "Al": 0.0}, "lowest_empty_state_shares": {"O": 0.46, "Si": 0.0, "Hf": 0.33, "Dy": 0.2, "Al": 0.0}, "threshold_shift_V": -1.384, "largest_force_left_eV_per_angstrom": 0.096, "dopants": {"Al": {"effective_coordination_number": 3.97, "oxygen_bond_angstrom": 1.764, "share_of_its_oxygens_on_Si": 0.14, "share_of_its_oxygens_on_Hf": 0.86}, "Dy": {"effective_coordination_number": 4.32, "oxygen_bond_angstrom": 2.225, "share_of_its_oxygens_on_Si": 0.3, "share_of_its_oxygens_on_Hf": 0.9}}, "Si_O_Si_bridges": 43, "oxygens_on_one_Si": 10, "O_O_bonds": 0}, "structure_from_the_learned_potentials": {"cell_angstrom": [10.5, 10.5, 28.0], "elements": "O O O O O O Si Si Si O O O Si O Si Si Si Si O O O O O Si O O O Si O O Si O O O Si O O O Si O O Si O O O O O Si Si O Si O O O O O Si O O Si O Si O Si Si Si O O Si O O O O Hf Hf O Hf Hf O O Hf O O O Hf O O O O O O O Hf O Hf O O O O O Hf Hf O O O Hf Hf Hf O Hf O Hf O O O Hf O Hf O O O O O Hf O O O O O Hf O O Hf O Hf O O O Hf O O Hf Hf O Dy Al O Al Dy O O O O O", "tags": "1100110000001101000110000111010110110110110000010000101110000101010101111222211212222121212221212122212221121111211212122121111222121111111122121111111111", "positions_angstrom": [[8.668, 4.36, 12.003], [2.531, 3.487, 11.061], [2.245, 6.961, 6.077], [9.739, 0.756, 5.29], [0.883, 1.647, 11.597], [6.052, 10.441, 10.74], [4.377, 3.445, 6.858], [8.325, 4.834, 6.639], [2.793, 5.748, 7.005], [3.972, 4.904, 6.226], [1.731, 2.239, 8.929], [9.006, 8.667, 5.618], [2.717, 9.452, 10.419], [3.757, 8.222, 10.175], [6.05, 4.673, 8.867], [7.117, 0.504, 11.819], [5.438, 9.182, 6.695], [8.047, 7.608, 6.415], [8.058, 1.578, 7.061], [3.218, 4.867, 13.231], [3.131, 5.962, 10.891], [2.16, 9.079, 7.828], [0.265, 2.458, 6.867], [9.608, 6.411, 8.65], [4.755, 3.789, 8.419], [7.08, 4.013, 9.901], [2.406, 9.393, 12.008], [1.799, 9.458, 13.485], [3.973, 8.956, 6.019], [6.54, 5.824, 14.78], [6.451, 1.424, 6.939], [8.412, 10.034, 11.876], [3.847, 4.861, 15.755], [10.213, 9.863, 7.498], [9.971, 4.843, 11.161], [10.491, 3.645, 10.199], [1.187, 9.284, 5.42], [5.489, 6.054, 9.582], [0.761, 1.713, 13.224], [9.506, 5.06, 7.751], [9.518, 6.085, 10.225], [4.234, 9.076, 15.346], [5.422, 9.258, 8.338], [1.712, 4.614, 7.477], [3.032, 2.526, 6.745], [6.487, 8.022, 6.288], [5.645, 2.652, 6.227], [3.996, 6.692, 9.752], [9.346, 2.083, 6.201], [3.34, 6.514, 8.318], [2.411, 8.58, 6.292], [6.914, 4.845, 7.486], [6.742, 0.448, 13.429], [8.411, 7.38, 8.024], [1.126, 9.465, 9.92], [1.846, 0.588, 13.808], [1.288, 2.685, 10.413], [0.404, 7.352, 8.421], [8.251, 6.157, 5.702], [1.647, 2.975, 7.499], [6.047, 0.08, 6.135], [2.417, 4.902, 11.813], [5.942, 1.275, 8.472], [7.255, 3.652, 11.469], [10.173, 9.781, 5.876], [5.24, 0.05, 9.344], [8.738, 3.546, 5.717], [3.656, 0.181, 9.83], [0.667, 8.96, 8.441], [9.83, 1.223, 13.696], [0.269, 8.972, 13.832], [1.357, 2.978, 14.073], [5.945, 2.3, 17.013], [2.052, 4.415, 21.177], [9.05, 4.409, 21.183], [0.301, 0.274, 20.886], [0.306, 6.999, 22.279], [7.345, 9.042, 18.526], [4.421, 0.191, 15.625], [7.304, 5.524, 20.899], [9.526, 0.44, 17.147], [7.304, 0.275, 20.892], [5.555, 5.855, 22.71], [0.285, 2.995, 20.695], [3.802, 1.746, 22.278], [5.542, 8.494, 14.639], [2.051, 0.606, 22.696], [5.478, 9.357, 19.065], [5.549, 3.043, 22.663], [3.916, 8.353, 16.724], [2.061, 8.299, 22.642], [3.82, 8.248, 20.69], [0.297, 1.747, 22.278], [7.592, 0.61, 18.22], [3.811, 7.001, 22.278], [5.915, 4.189, 19.039], [9.056, 8.296, 22.656], [9.144, 2.491, 17.32], [2.057, 5.859, 22.702], [2.044, 3.045, 22.645], [5.556, 9.66, 21.174], [0.171, 8.023, 18.572], [9.052, 0.601, 22.703], [3.805, 0.275, 20.884], [5.561, 8.297, 22.653], [6.117, 1.436, 15.206], [8.824, 9.986, 13.818], [5.555, 4.41, 21.186], [7.443, 2.055, 11.502], [3.714, 8.042, 18.622], [2.611, 6.363, 18.547], [5.15, 4.32, 14.059], [5.547, 0.6, 22.701], [8.891, 4.456, 19.069], [0.026, 6.388, 17.305], [7.3, 1.747, 22.285], [7.133, 7.735, 16.986], [9.052, 9.66, 21.176], [2.88, 8.854, 14.481], [9.059, 5.853, 22.707], [3.81, 2.996, 20.697], [9.39, 9.673, 18.946], [3.808, 5.523, 20.893], [9.977, 4.392, 17.273], [1.949, 9.078, 18.97], [5.334, 6.596, 18.56], [8.149, 0.247, 15.631], [9.043, 3.044, 22.661], [7.298, 2.994, 20.7], [2.054, 9.664, 21.17], [10.238, 8.864, 16.709], [0.302, 5.521, 20.893], [7.252, 5.917, 18.582], [9.467, 5.129, 15.34], [1.994, 4.775, 14.973], [8.678, 7.272, 18.924], [1.318, 6.545, 14.748], [7.619, 4.649, 17.039], [10.163, 7.297, 15.43], [1.389, 3.895, 16.731], [0.3, 8.246, 20.693], [7.308, 7.0, 22.285], [7.314, 2.658, 18.364], [7.31, 8.245, 20.695], [2.549, 1.552, 15.697], [7.766, 4.653, 15.28], [6.954, 3.258, 14.626], [6.825, 7.531, 15.243], [4.051, 4.934, 17.978], [4.494, 2.5, 14.516], [0.879, 0.902, 16.721], [5.967, 4.199, 12.26], [0.803, 5.222, 12.069], [8.415, 7.986, 14.532]]}, "structure_after_r2SCAN": {"cell_angstrom": [10.5, 10.5, 28.0], "elements": "O O O O O O Si Si Si O O O Si O Si Si Si Si O O O O O Si O O O Si O O Si O O O Si O O O Si O O Si O O O O O Si Si O Si O O O O O Si O O Si O Si O Si Si Si O O Si O O O O Hf Hf O Hf Hf O O Hf O O O Hf O O O O O O O Hf O Hf O O O O O Hf Hf O O O Hf Hf Hf O Hf O Hf O O O Hf O Hf O O O O O Hf O O O O O Hf O O Hf O Hf O O O Hf O O Hf Hf O Dy Al O Al Dy O O O O O", "tags": "1100110000001101000110000111010110110110110000010000101110000101010101111222211212222121212221212122212221121111211212122121111222121111111122121111111111", "positions_angstrom": [[8.69, 4.346, 11.988], [2.588, 3.53, 11.0], [2.245, 6.961, 6.077], [9.739, 0.756, 5.29], [1.053, 1.596, 11.592], [6.104, 10.421, 10.727], [4.377, 3.445, 6.858], [8.325, 4.834, 6.639], [2.793, 5.748, 7.005], [3.972, 4.904, 6.226], [1.731, 2.239, 8.929], [9.006, 8.667, 5.618], [2.737, 9.456, 10.402], [3.782, 8.242, 10.125], [6.05, 4.673, 8.867], [7.217, 0.45, 11.78], [5.438, 9.182, 6.695], [8.047, 7.608, 6.415], [8.058, 1.578, 7.061], [3.293, 4.786, 13.224], [3.169, 6.019, 10.942], [2.16, 9.079, 7.828], [0.265, 2.458, 6.867], [9.608, 6.411, 8.65], [4.755, 3.789, 8.419], [7.094, 3.988, 9.876], [2.455, 9.348, 11.988], [1.918, 9.373, 13.488], [3.973, 8.956, 6.019], [6.658, 5.708, 14.758], [6.451, 1.424, 6.939], [8.496, 9.959, 11.813], [3.974, 4.679, 15.749], [10.213, 9.863, 7.498], [10.011, 4.825, 11.171], [10.518, 3.599, 10.245], [1.187, 9.284, 5.42], [5.495, 6.049, 9.582], [0.893, 1.618, 13.213], [9.506, 5.06, 7.751], [9.559, 6.062, 10.221], [4.354, 8.97, 15.347], [5.422, 9.258, 8.338], [1.712, 4.614, 7.477], [3.032, 2.526, 6.745], [6.487, 8.022, 6.288], [5.645, 2.652, 6.227], [4.006, 6.701, 9.751], [9.346, 2.083, 6.201], [3.34, 6.514, 8.318], [2.411, 8.58, 6.292], [6.914, 4.845, 7.486], [6.863, 0.376, 13.391], [8.411, 7.38, 8.024], [1.14, 9.473, 9.914], [1.969, 0.5, 13.83], [1.346, 2.677, 10.422], [0.404, 7.352, 8.421], [8.251, 6.157, 5.702], [1.647, 2.975, 7.499], [6.047, 0.08, 6.135], [2.472, 4.905, 11.818], [5.942, 1.275, 8.472], [7.311, 3.596, 11.433], [10.173, 9.781, 5.876], [5.262, 0.047, 9.351], [8.738, 3.546, 5.717], [3.681, 0.195, 9.841], [0.667, 8.96, 8.441], [9.956, 1.101, 13.634], [0.397, 8.871, 13.83], [1.469, 2.886, 14.062], [6.108, 2.136, 16.989], [2.231, 4.102, 21.162], [9.228, 4.096, 21.168], [0.479, -0.039, 20.871], [0.484, 6.686, 22.264], [7.512, 8.817, 18.503], [4.51, 0.086, 15.638], [7.482, 5.211, 20.884], [9.67, 0.225, 17.114], [7.482, -0.038, 20.878], [5.733, 5.542, 22.695], [0.463, 2.682, 20.68], [3.98, 1.433, 22.263], [5.692, 8.432, 14.652], [2.229, 0.293, 22.681], [5.648, 9.074, 19.056], [5.728, 2.73, 22.648], [4.034, 8.201, 16.701], [2.239, 7.986, 22.627], [3.998, 7.935, 20.675], [0.475, 1.434, 22.263], [7.741, 0.387, 18.205], [3.989, 6.688, 22.263], [6.103, 3.935, 19.043], [9.235, 7.983, 22.641], [9.273, 2.284, 17.266], [2.235, 5.546, 22.687], [2.222, 2.732, 22.63], [5.734, 9.347, 21.159], [0.329, 7.799, 18.544], [9.231, 0.288, 22.688], [3.983, -0.038, 20.869], [5.739, 7.984, 22.638], [6.219, 1.311, 15.165], [8.947, 9.864, 13.753], [5.734, 4.097, 21.171], [7.55, 2.004, 11.462], [3.894, 7.762, 18.589], [2.822, 6.071, 18.512], [5.249, 4.199, 14.05], [5.725, 0.287, 22.686], [9.049, 4.19, 19.039], [0.189, 6.178, 17.267], [7.478, 1.434, 22.27], [7.305, 7.606, 16.933], [9.23, 9.347, 21.161], [3.035, 8.742, 14.425], [9.237, 5.54, 22.692], [3.988, 2.683, 20.682], [9.555, 9.444, 18.939], [3.986, 5.21, 20.878], [10.108, 4.187, 17.209], [2.124, 8.784, 18.968], [5.512, 6.33, 18.46], [8.309, 0.077, 15.581], [9.221, 2.731, 22.646], [7.476, 2.68, 20.685], [2.232, 9.351, 21.155], [10.39, 8.676, 16.69], [0.48, 5.208, 20.878], [7.428, 5.666, 18.601], [9.607, 4.958, 15.283], [2.117, 4.665, 14.982], [8.846, 7.037, 18.873], [1.46, 6.437, 14.74], [7.802, 4.502, 17.0], [10.28, 7.141, 15.397], [1.53, 3.664, 16.689], [0.478, 7.933, 20.678], [7.486, 6.687, 22.27], [7.49, 2.42, 18.35], [7.488, 7.932, 20.68], [2.659, 1.499, 15.713], [7.89, 4.532, 15.235], [7.054, 3.142, 14.612], [6.964, 7.42, 15.201], [4.25, 4.637, 17.957], [4.619, 2.367, 14.469], [1.0, 0.72, 16.668], [6.011, 4.096, 12.233], [0.849, 5.209, 12.074], [8.551, 7.846, 14.468]]}, "notes_on_the_results": {"known_limit": "Where our DFT code holds a lanthanide's 4f shell in the core, it uses pslibrary's PAW files with an added f projector. That projector was set by agreement with VASP, so a repeat in VASP isn't wholly independent. "}, "run_times": ["melt and quench of 2 cells with the learned potential PET-MAD, 64 runs (154 atoms): 1,965 to 4,939 s each on 4 vCPUs (AMD EPYC, Intel Xeon).", "r²SCAN relaxation in our DFT code, 126 runs (154 atoms): 100 to 594 s each on 16 vCPUs (AMD EPYC, Intel Xeon).", "HSE06 single point in our DFT code, 4 runs (154 atoms): 413 to 609 s each on 16 vCPUs (AMD EPYC)."]}